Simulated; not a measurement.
{"formula": "La8CuGe5", "space_group": "I-4", "property": "electric field gradients and quadrupole couplings", "method": {"name": "r²SCAN", "program": "dft", "known_error": "In our tests on 74 crystals, 83 quadrupole couplings of various elements lay typically 10% from the measured ones, and within 25% four times in five, though small ones can be far off."}, "notes": ["The gradients are for atoms at rest. Vzz is the tensor's principal value of largest size. A coupling is the size of eQVzz/h, for the isotope's tabulated quadrupole moment Q (Stone, IAEA, INDC(NDS)-0833, 2021). A site's number counts its element's sites in the structure's order.", "At La1, La2, Ge1 and Ge2, a coarser mesh of k-points may change the gradient by up to a quarter, or by 0.04 × 10²¹ V/m² where it is small."], "caution": "Some of these results are doubtful; see the notes after them.", "structure": {"cell": {"a": 9.275, "c": 9.496}, "sites": [["La", "8g", 0.0676, 0.3152, 0.9424], ["La", "8g", 0.0724, 0.1856, 0.3146], ["Cu", "2a", 0, 0, 0], ["Ge", "2c", 0, 0.5, 0.25], ["Ge", "8g", 0.1244, 0.2508, 0.6267]], "relaxed_in": "r²SCAN", "starting_structure": "a guess, made by putting other elements into a known structure and scaling its cell"}, "values": {"sites": {"La1": {"Vzz_1e21_V_per_m2": -9.34, "asymmetry": 0.63, "isotope": "139La", "quadrupole_coupling_size_MHz": 46.5, "highest_NQR_line_MHz": 9.55}, "La2": {"Vzz_1e21_V_per_m2": 7.15, "asymmetry": 0.81, "isotope": "139La", "quadrupole_coupling_size_MHz": 35.6, "highest_NQR_line_MHz": 7.1}, "Cu": {"Vzz_1e21_V_per_m2": -7.52, "asymmetry": 0.0, "Vzz_axis": "along c", "isotope": "63Cu", "quadrupole_coupling_size_MHz": 40.0, "highest_NQR_line_MHz": 20.0}, "Ge1": {"Vzz_1e21_V_per_m2": 4.58, "asymmetry": 0.0, "isotope": "73Ge", "quadrupole_coupling_size_MHz": 21.7, "highest_NQR_line_MHz": 3.62}, "Ge2": {"Vzz_1e21_V_per_m2": 3.17, "asymmetry": 0.88, "isotope": "73Ge", "quadrupole_coupling_size_MHz": 15.0, "highest_NQR_line_MHz": 2.34}}}, "ground_state": {"method": "r²SCAN", "program": "dft", "energy_above_hull_meV_per_atom": 42, "magnetic_order": "none"}, "notes_on_the_results": {"notes": ["By Löwdin's projections, Cu's d orbitals hold 9.72 electrons, and dxy + dx²−y² − (dxz + dyz)/2 − dz² is −0.02, with z along the axis of Vzz. These counts move charge from anions to cations, so they compare only between sites with like neighbours, and to about 0.03 electron. A positive imbalance makes Vzz more positive, but uneven p orbitals, which aren't counted, often outweigh it.", "Where the asymmetry is near 1, Vzz's sign and axis say little."]}, "run_times": {"this_property": ["r²SCAN single point with electric field gradients, 2 runs (14 atoms): 19 s (6×6×6 k-mesh) and 39 s (500 k-points) on 16 vCPUs (AMD EPYC).", "r²SCAN single point (14 atoms, 6×6×6 k-mesh): 28 s on 16 vCPUs (AMD EPYC).", "Together these used 23 vCPU-minutes."]}}